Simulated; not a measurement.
{"formula": "Sr2ScNpS6", "space_group": "P2_1/c", "property": "Mössbauer parameters", "of": {"nucleus": "237Np"}, "method": {"name": "r²SCAN", "program": "dft", "known_error": "In our tests its isomer shifts missed 6 measured ones by 6 mm/s on average, of a range of 92."}, "notes": ["The parameters are for atoms at rest. They are calculated with harder PAW data than usual. Velocities are for the γ ray of 59.54 keV. The coupling is eQVzz, for the ground level's tabulated quadrupole moment Q of +3886 mb (Stone, IAEA, INDC(NDS)-0833, 2021).", "The isomer shift is against NpAl₂, from the density at the nucleus by a straight line that is fitted to the measured shifts of 6 sites. So few sites, of which only one is in a metal, make the known error itself unsure. The one of Np(VI) was missed by 16 mm/s when it was left out of the fit. We haven't compared this nucleus's calculated couplings with measured ones.", "Spin–orbit coupling is left out, which can move the gradients at and beside Np. In our tests it moved some heavy elements' by next to nothing, and Bi's in Bi₂Se₃ by over half.", "The gradients are those of the magnetic state, whose order, uneven filling of the orbitals or slight distortion can give a site a gradient or an asymmetry that the structure's symmetry forbids.", "The remaining notes are on the crystal's structure and ground state.", "A partly filled 5f shell has several states in r²SCAN, and a calculation can end in one that is up to 0.1 eV per atom above the lowest, with another gap and another ranking of the magnetic orders.", "The ground state's moments on neptunium are the spins alone, without the orbital moments that spin–orbit coupling brings. The real moments on neptunium, and their order, may be quite different, or they may vanish.", "r²SCAN puts the filled 5f levels of neptunium too high and the empty ones too low, so the real gap may be much wider than r²SCAN's.", "With spin–orbit coupling a gap in r²SCAN is usually too narrow, so it needn't be nearer the real one than the gap without.", "r²SCAN can choose the wrong magnetic order, or give one to a crystal that really has none."], "caution": "The crystal's structure or ground state is in some doubt; see the notes after the results.", "structure": {"cell": {"a": 6.801, "b": 7.277, "c": 11.96, "beta": 124.2}, "sites": [["Sr", "4e", 0.2228, 0.0792, 0.7487], ["Sc", "2a", 0, 0, 0], ["Np", "2d", 0.5, 0, 0.5], ["S", "4e", 0.1393, 0.1974, 0.4478], ["S", "4e", 0.2549, 0.6948, 0.4484], ["S", "4e", 0.3497, 0.0258, 0.2481]], "relaxed_in": "r²SCAN", "starting_structure": "a calculated one from the Alexandria database"}, "values": {"sites": {"Np": {"isomer_shift_mm_per_s": -21, "quadrupole_coupling_mm_per_s": null}}}, "ground_state": {"method": "r²SCAN", "program": "dft", "energy_above_hull_meV_per_atom": 68, "magnetic_order": "antiferromagnetic"}, "notes_on_the_results": {"notes": ["At Np the calculation gives a quadrupole coupling eQVzz of −19.35 to +26.71 mm/s, from Vzz = −9.9 to +13.7 and η = 0.37 to 0.53, with Vzz in 10²¹ V/m².", "No quadrupole coupling is given as a value, since the f shell may be partly filled, and this calculation can't be relied on for which of its orbitals are filled.", "No hyperfine field is given, since at Np it usually comes mostly from the 5f electrons' orbital moment, which needs spin–orbit coupling.", "The remaining notes are on the crystal's structure and ground state.", "The ground state's band edges weren't searched for again with spin–orbit coupling, so its gap with that may be too wide."]}, "run_times": {"this_property": ["r²SCAN single point with electric field gradients (40 atoms, 48 k-points, spin-polarised, 800 eV cutoff): 54 min on 16 vCPUs (Intel Xeon)."]}}